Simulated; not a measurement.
{"formula": "ZnIn2TeSe3", "space_group": "P1", "property": "point defect", "of": {"defect": "Zn vacancy"}, "method": {"name": "r²SCAN+rVV10 supercell at one k-point, searched from several starting structures in PBEsol, corrected for its size, and set against HSE06's band edges", "program": "VASP 6.6.1, with our DFT code for the band edges and the permittivity, and pydefect 0.10.1 for the correction", "known_error": "This sort of defect wasn't checked systematically, but donors' levels deeper than 0.1 eV were 0.4 eV from measured ones on average, and anion vacancies' 0.6 eV, and localised holes were up to 0.8 eV too deep; formation energies were 0.5 eV off for Schottky and Frenkel pairs, nearly all in halides, and a like calculation of neutral oxygen vacancies was 0.8 eV off."}, "notes": ["Charges from +4 to −2 were calculated, in a supercell of 49 atoms whose images lie 11.0 Å apart. There, at one mean-value k-point, away from Γ, VASP relaxed 49 defect structures with PBEsol, and then, with r²SCAN+rVV10, the best at each charge that the defect held. A relaxation stops, often at its first step in the second functional, once it is predicted to gain under 4 meV more in the first or 8 meV in the second, and that gain is counted. One that runs out of steps may have up to 50 meV left. The size correction (after Kumagai and Oba) uses a static permittivity of 10.3 to 11.1 by axis.", "At a charge of 0 or above, the vacancy's holes can bond the anions around it in many ways. So further starting structures brought those anions together, or moved one towards the empty site. The most promising new structures, if any, were also relaxed in r²SCAN+rVV10, and count where it finds them clearly lower. A still lower one isn't ruled out.", "The remaining notes are on the crystal's structure and ground state.", "The gap in r²SCAN+rVV10 is typically 20 to 30% too narrow, by our tests."], "caution": "Some of these results are doubtful; see the notes after them.", "values": {"host_band_gap_eV": 1.66, "stable_charges": [0, -1, -2], "transition_levels": [{"charges": "0/-1", "above_valence_band_eV": null, "below_conduction_band_eV": null}, {"charges": "-1/-2", "above_valence_band_eV": 0.96, "below_conduction_band_eV": 0.7, "kind": "hole localised at the defect"}], "formation_energy_with_fermi_level_at_valence_band_top_eV": {"+4": 2.83, "+3": 2.42, "+2": 1.92, "+1": 1.88, "0": 1.87, "-1": 2.15, "-2": 3.11}, "formation_energy_with_fermi_level_in_mid_gap_eV": 1.33, "growth_for_these_energies": {"favours_the_defect": "most", "chemical_potentials_from_elements_at_0_K_eV": {"Zn": -1.2}, "in_equilibrium_with": ["the phases into which the crystal would decompose, in its place", "solid ZnIn₂Te₄ from the Materials Project", "solid In₂Te₃ from our own calculations", "solid In₂Te₅ from the Materials Project"]}, "opposite_growth": {"chemical_potentials_from_elements_at_0_K_eV": {"Zn": -0.83}, "in_equilibrium_with": ["the phases into which the crystal would decompose, in its place", "solid ZnIn₂Se₄ from the Materials Project", "solid ZnIn₂Te₄ from the Materials Project", "solid InTe (structure by analogy)", "solid ZnSe from the Materials Project"], "adds_to_formation_energy_eV": 0.36}, "unpaired_electrons": {"0": 0, "-1": 1, "-2": 0}, "capture_of_a_carrier": {"charge_before": -1, "captures": "electron", "zero_phonon_line_eV": 0.7, "relaxation_energy_eV": 0.28, "mean_phonon_energy_meV": 18, "huang_rhys_factor": 15.6, "classical_barrier_to_nonradiative_capture_eV": 0.16, "emission_peak_if_radiative_eV": 0.42, "emission_width_at_300_K_eV": 0.29}}, "structure": {"cell": {"a": 5.817, "b": 5.836, "c": 7.105, "alpha": 113.3, "beta": 113.18, "gamma": 90.82}, "sites": [["Zn", "1a", 0, 0, 0], ["In", "1a", 0.2588, 0.7745, 0.5139], ["In", "1a", 0.4881, 0.5154, 0.0026], ["Te", "1a", 0.8619, 0.3536, 0.2822], ["Se", "1a", 0.0892, 0.1414, 0.7466], ["Se", "1a", 0.385, 0.9214, 0.26], ["Se", "1a", 0.6464, 0.6243, 0.7455]], "relaxed_in": "r²SCAN+rVV10", "starting_structure": "a calculated one from the Open Quantum Materials Database"}, "ground_state": {"method": "r²SCAN+rVV10", "program": "our DFT code", "energy_above_hull_meV_per_atom": 9, "magnetic_order": "none"}, "notes_on_the_results": {"notes": ["Aligned by the mean electrostatic potential, HSE06's valence-band top lies 0.23 eV below r²SCAN+rVV10's, and its conduction-band bottom 0.20 eV above r²SCAN+rVV10's, whose gap is 1.23 eV with the supercell's settings. These values leave out spin–orbit coupling, which narrows the ground state's gap by 0.10 eV. Unless it is said below, a deep level stays put while those edges move, so its depth changes by that edge's shift.", "The level (0/−1) isn't settled, since if the localised hole comes out too deep, it comes out too near the valence band. The crossing (0/−2) doesn't depend on that, and lies 0.62 eV above the valence-band top. At the level (−1/−2) the hole is localised on and around one Te (one with 2 In neighbours). Its energy is taken from the orbital that it empties, in the distorted cell with that orbital filled, since r²SCAN would spread it out, and moves with the valence-band top from r²SCAN to HSE06. No positive state was found to be stable in the gap (though the crossing (+1/0) lies only 0.01 eV inside the valence band).", "At a charge of −2, its 3 nearest Se (at first 2.47 Å away) move about 0.1 Å inwards, and its nearest Te (at first 2.64 Å away) moves about 0.3 Å inwards. At a charge of 0, one Te atom nearby moves 1.3 Å towards the site, and then has 1 Se at 2.70 Å and 2 In at 2.94 Å. At a charge of −1 the defect has the localised hole. 49% of its orbital is on one Te, with 21% on one Se nearby. The Te's 2 bonds to In, of 2.71 Å, lengthen by 0.10 Å. The Te moves 0.21 Å relative to those neighbours.", "At a charge of +2 it or the atoms near it can rearrange, but the best such structure that was found misses being stable by 0.05 eV where it comes nearest: one Se atom nearby moves 1.2 Å towards the site, and then has 1 Te at 2.71 Å and 2 In at 2.75 to 2.83 Å, while one other Se atom moves 0.9 Å away from the site, and 4 atoms have between them formed 2 Se–Te bonds of 2.65 to 2.71 Å.", "These energies put the crystal 9 meV per atom above its competing phases of other formulas, which is within the functional's error, so it is taken as level with them, which narrows the chemical potentials' range or fixes them.", "At a charge of −1 the defect can capture an electron from the conduction-band bottom, which frees 0.70 eV. The atoms then move, by 4.7 amu^½ Å in mass-weighted distance, and give 0.28 eV to phonons, so the emission peaks at 0.42 eV. Of that relaxation, 0.05 eV is the correction for the cell's size, mostly for the ions' polarisation beyond it. The motion and its forces are only those within the cell. By the forces that set off that motion, the phonons' mean energy is 18 meV, and so the Huang–Rhys factor is 16. That makes the band 0.17 eV wide at half its height in the cold, and 0.29 eV at 300 K. The two states' parabolas cross 0.16 eV up, which is the classical barrier to capture without light. Any error in HSE06's gap passes into these energies. Stiff modes rule the phonons' mean energy, so the Huang–Rhys factor is a lower bound. In our tests in GaN, this method's emission peaks were 0.15 to 0.9 eV too low.", "These numbers aren't settled, and are only for information. Counted from the valence-band top, the runs put the level (0/−1) at 0.29 eV.", "With the Fermi level less than 0.10 eV below the conduction-band bottom its energy is below zero, so it would form until it had pushed the Fermi level back.", "The size correction reaches 1.8 eV, so the energy at a charge of +4 is less sure. Only the nearest neighbours are listed, so longer bonds may be left out."]}, "run_times": {"this_property": ["Our DFT code, r²SCAN single point (7 atoms, 4×4×4 k-mesh): 17 s on 4 vCPUs (AMD EPYC).", "Our DFT code, r²SCAN single point (7 atoms, 240 k-points): 18 s on 16 vCPUs (AMD EPYC).", "Our DFT code, r²SCAN single point with band energies (7 atoms, 4×4×4 k-mesh, bands at 196 k-points): 18 s on 16 vCPUs (AMD EPYC).", "Our DFT code, r²SCAN single point with band energies (7 atoms, 4×4×4 k-mesh, bands at 7 k-points): 17 s on 4 vCPUs (AMD EPYC).", "Our DFT code, HSE06 single point with band energies (7 atoms, 100 k-points, bands at 2 k-points): 4.0 min on 16 vCPUs (AMD EPYC).", "Our DFT code, r²SCAN single point with band energies (7 atoms, 100 k-points, bands at 4 k-points): 18 s on 4 vCPUs (AMD EPYC).", "Our DFT code, r²SCAN DFPT Γ-point phonons, permittivity and Born charges with their ground state (7 atoms, 150 k-points, 648-point k-mesh for the density and further k-points of its own for the field's response): 4.7 min on 16 vCPUs (AMD EPYC).", "pydefect, finite-size charge corrections, 52 runs: 2 to 4 s each on 4 vCPUs, summing to 1.9 min.", "Its runs, timed or not, include those on the perfect crystal, and any on an element, but not those behind its hull of competing phases."]}}